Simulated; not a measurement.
{"formula": "ZnInAlS4", "space_group": "I-4", "property": "piezoelectric response", "method": {"name": "r²SCAN, from the Berry phases and stresses of strained cells, the Born charges and the vibrations at Γ, at 0 K", "program": "dft", "known_error": "In our tests of r²SCAN on three crystals like wurtzite, d₃₃ was 2 to 20% from the measured one, and a soft crystal's coefficients, or those whose electrons' and atoms' parts largely cancel, can be much further off."}, "notes": ["The coefficients are the independent ones of one domain, in Voigt's notation, with x along a and y in the plane of a and b. e is for a held strain, and d for a free crystal. Both change sign in the inverted crystal.", "The remaining notes are on the crystal's structure and ground state.", "The gap in r²SCAN is typically 20 to 30% too narrow, by our tests."], "values": {"largest_longitudinal_e_C_per_m2": 0.28, "largest_longitudinal_d_pC_per_N": 4.1, "largest_shear_d_pC_per_N": 8.6, "size_of_hydrostatic_d_pC_per_N": 0.0, "largest_longitudinal_g_mV_m_per_N": 53.9, "largest_thickness_coupling_k2_percent": 1.1, "largest_shear_thickness_coupling_k2_percent": 2.4, "largest_clamped_film_e31f_C_per_m2": 0.26, "largest_harvesting_figure_GPa": 0.95, "e_C_per_m2": {"e14": 0.22, "e15": 0.08, "e31": 0.05, "e36": 0.26}, "d_pC_per_N": {"d14": 5.9, "d15": 2.1, "d31": 1.8, "d36": 7.8}, "elastic_constants_GPa": {"C11": 63.8, "C12": 31.2, "C13": 37.6, "C33": 65.1, "C44": 36.9, "C66": 33.3, "C16": -0.8}}, "structure": {"cell": {"a": 5.526, "c": 10.413}, "sites": [["Zn", "2a", 0, 0, 0], ["In", "2b", 0, 0, 0.5], ["Al", "2c", 0, 0.5, 0.25], ["S", "8g", 0.2345, 0.2444, 0.1354]], "relaxed_in": "r²SCAN", "starting_structure": "a calculated one, made by putting other elements into a structure from the Materials Project or the Crystallography Open Database and relaxing it with the learned potential PET-OMat"}, "ground_state": {"method": "r²SCAN", "program": "dft", "energy_above_hull_meV_per_atom": 3, "magnetic_order": "none"}, "notes_on_the_results": {"notes": ["The longitudinal e is largest in size along (x, y, z) = (0.65, 0.49, 0.58), at +0.28 C/m². Of that, −0.59 comes from the electrons with the atoms held, and +0.87 from the atoms' shifts.", "A plate's most nearly longitudinal thickness vibration has a coupling k² of up to 1.1%, with the plate's normal along (x, y, z) = (0.68, 0.47, 0.56). Along it, the static permittivity with the cell held is 8.3, and the stiffness against stretching is 91 GPa. A shear thickness vibration's k² is up to 2.4%, with the normal along (x, y, z) = (0.11, 0.71, 0.70). Its motion is along (x, y, z) = (0.99, −0.11, −0.10), with an e of 0.25 C/m² in size and a stiffness at zero field of 34.1 GPa. The static permittivity along that normal is 8.3.", "In a film that its substrate holds in the plane, the transverse coefficient e₃₁,f, which is the charge on its faces for a stretch in the plane, is up to 0.26 C/m² in size, with the film's normal along c. With that normal, e₃₁,f is −0.26 C/m² for a stretch along (x, y, z) = (−0.63, 0.77, 0.00), against +0.26 for one across that. Of the −0.26, +0.53 comes from the electrons with the atoms held, and −0.79 from the atoms' shifts, to which the vibration at 407 cm⁻¹ (58% Al and 42% S, by kinetic energy) gives −0.42. The harvesting figure e₃₁,f²/ε is up to 0.95 GPa, with the normal along c, where the film's relative permittivity is 8.1.", "In size, the largest longitudinal d is 4.1 pC/N, along (x, y, z) = (0.67, 0.46, 0.58). The largest voltage coefficient g of a plate with electrodes on its faces, which is d over the free crystal's permittivity, both along its normal, is 53.9 mV m/N, along (x, y, z) = (0.67, 0.46, 0.58). The largest shear coefficient of any cut is 8.6 pC/N in size, with the field along c, and the shear in the plane normal to the field. The crystal isn't polar, so an equal pressure on all sides gives no polarisation."]}, "run_times": {"this_property": ["r²SCAN DFPT Γ-point phonons, permittivity and Born charges with their ground state (7 atoms, 5×5×5 k-mesh, further k-points of its own for the field's response): 33 s on 4 vCPUs (AMD EPYC 9R45).", "r²SCAN single point with Berry-phase polarisation, 5 runs (7 atoms, 5×5×5 k-mesh): 5 to 55 s each on 4 vCPUs, summing to 1.7 min.", "Together these used 9.1 vCPU-minutes."]}}